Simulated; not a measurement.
{"formula": "YbFeNiGe2", "space_group": "I-4m2", "property": "magnetic ground state among collinear orders", "method": {"name": "r²SCAN", "program": "dft", "known_error": "On metals of V to Ni other than oxides and halides in our tests, it told rightly whether a magnet has a net moment or is an antiferromagnet in 82 of 96, made strong magnets' net moments 14% too large on average, and gave moments to 13 of 22 that have no magnetic order. Its competing phases and elements may have used any of our builds. Put on one zero, their energies agreed within 0.13 meV per atom in nine of ten, but about one magnetic run in fifty ended in another state."}, "notes": ["The moments are spins alone, and a site's is that within a sphere whose radius is about 0.4 of its atom's shortest bond.", "The values with spin–orbit coupling rest on a further run, with no atom moved and the spins started along c. All the others leave it out.", "r²SCAN binds trivalent Yb too weakly, by about 0.6 eV for each Yb atom beyond its usual error, and divalent YbCl₂ by 0.4, in our tests against measurement. It also puts Yb's filled 4f levels too high, which narrows the gap of a compound of divalent Yb or closes it. r²SCAN puts the magnetic metals Cr, Fe and Co too low in energy beside many of their compounds, so one that has been made can seem unstable, most of all where that element is among its competing phases.", "Plain r²SCAN's moments in the antiferromagnetic metals that we tested were about right where the measured ones are large, but 1 to 2 μB too high where those are about 2 μB or less. Plain r²SCAN also gives moments, small or large, to many metals that have no magnetic order."], "caution": "Some of these results are doubtful; see the notes after them.", "structure": {"cell": {"a": 4.008, "c": 10.163}, "sites": [["Yb", "2a", 0, 0, 0], ["Fe", "2c", 0, 0.5, 0.25], ["Ni", "2d", 0, 0.5, 0.75], ["Ge", "4e", 0, 0, 0.375]], "relaxed_in": "r²SCAN", "starting_structure": "a calculated one from the Open Quantum Materials Database"}, "values": {"magnetic_order": "antiferromagnetic", "kind_of_order_is_decided_in_this_method": true, "net_moment_μB_per_formula_unit": 0.0, "site_moments_μB": {"Fe": [2.58, -2.58], "Ni": [0.06, -0.06]}, "with_spin_orbit": {"sizes_of_spin_moments_μB": {"Fe": 2.57}}, "without_it_on_the_same_k_points": {"sizes_of_spin_moments_μB": {"Fe": 2.57}}, "list_of_orders": [{"order": "the ground state's order (spins opposed in all of the Fe–Fe pairs at 4.00 Å and half at 5.85 Å)", "energy_meV_per_magnetic_atom": -33}, {"order": "spins opposed in none of the Fe–Fe pairs at 4.00 Å and all at 5.85 Å", "energy_meV_per_magnetic_atom": -15.2}, {"order": "parallel spins", "energy_meV_per_magnetic_atom": 0}, {"order": "spins opposed in half of the Fe–Fe pairs at 4.00 Å and half at 5.85 Å", "energy_meV_per_magnetic_atom": 9.3}]}, "ground_state": {"method": "r²SCAN", "program": "dft", "energy_above_hull_meV_per_atom": 41}, "notes_on_the_results": {"notes": ["By their coarse meshes of k-points, the list's energies can be several meV off.", "Spins are opposed in all of the Fe–Fe pairs at 4.01 Å and in none at 5.67 Å. The spins form alternating (110) layers, 2.8 Å apart.", "This is the lowest state found from five collinear starts. The list's distances and energies, per Fe, are from rougher runs with fewer k-points, on the structure relaxed from parallel spins. With the two compared states relaxed and with the full k-points, this state lies 40 meV per Fe below parallel spins. The list leaves out the state without moments, which lies at +383.", "In its magnetic order, a distortion strains the crystal by up to 0.3%, which is averaged out in the structure that is given.", "Spin–orbit coupling takes the ground state's density of states at the Fermi level from 0.92 to 1.62 per eV per atom. So large a change may come from a sharp peak, and is then unreliable."]}}